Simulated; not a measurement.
{"formula": "C15H12ClF2N3O3", "space_group": "P-1", "property": "orbital make-up of the electronic states", "method": {"name": "r²SCAN+rVV10, with Löwdin's projections of the states", "program": "our DFT code", "known_error": "In our tests on 61 crystals, our DFT code and VASP agreed within 0.05 eV on a centre and 1 point on a share nine times in ten, but another choice of orbitals often changes a share by 10 to 60% of itself, and typically moves a centre by 0.1 eV, or by 0.3 for an early metal's d and 0.7 for a metal's p."}, "notes": ["Our DFT code projects the states on free atoms' orbitals, made orthogonal by Löwdin's method, and our own script averages over energy, so counts and shares are approximate.", "A shell's centre is the mean energy of the middle 80% of its filled states, over all its element's atoms, and its marks are the means around their 10% and 90% points. Its count includes its share of the bonds, so a formally empty shell has one too.", "Energies are from the valence-band top, and states are counted down to −12 eV. A shell may have gaps between its marks, so its centre is a mean and needn't be a level. Weight in a distant band can pull a mark far out, and the centre too.", "The shares of the highest filled and the lowest empty state are means over any states that are degenerate with them. Those within 0.3 eV can differ, since a flatter band nearby can outweigh that state.", "The rest of the states lies in shells that aren't named, such as most elements' outer s, or in no orbital, as between the atoms."], "caution": "Some of these results are doubtful; see the notes after them.", "structure": {"cell": {"a": 8.503, "b": 9.258, "c": 9.911, "alpha": 115.69, "beta": 101.83, "gamma": 97.21}, "sites": [["C", "2i", 0.0259, 0.2781, 0.0028], ["C", "2i", 0.0994, 0.9689, 0.245], ["C", "2i", 0.1046, 0.2521, 0.7687], ["C", "2i", 0.1758, 0.5068, 0.2603], ["C", "2i", 0.2046, 0.4234, 0.8616], ["C", "2i", 0.2305, 0.503, 0.0261], ["C", "2i", 0.2384, 0.455, 0.6263], ["C", "2i", 0.2875, 0.5079, 0.8002], ["C", "2i", 0.3453, 0.0535, 0.8763], ["C", "2i", 0.3427, 0.913, 0.5638], ["C", "2i", 0.3533, 0.1264, 0.0356], ["C", "2i", 0.4147, 0.6537, 0.9027], ["C", "2i", 0.4285, 0.7199, 0.0662], ["C", "2i", 0.4527, 0.1276, 0.8249], ["C", "2i", 0.4712, 0.2671, 0.1449], ["H", "2i", 0.0584, 0.0461, 0.1939], ["H", "2i", 0.0937, 0.0194, 0.3646], ["H", "2i", 0.0968, 0.4286, 0.2877], ["H", "2i", 0.1516, 0.6293, 0.3046], ["H", "2i", 0.2255, 0.9613, 0.241], ["H", "2i", 0.2146, 0.9228, 0.5555], ["H", "2i", 0.2534, 0.9394, 0.7954], ["H", "2i", 0.2639, 0.0667, 0.0706], ["H", "2i", 0.3059, 0.5199, 0.3127], ["H", "2i", 0.3656, 0.8177, 0.5967], ["H", "2i", 0.3684, 0.8844, 0.4531], ["H", "2i", 0.4733, 0.3191, 0.2661], ["O", "2i", 0.0551, 0.7849, 0.9394], ["O", "2i", 0.1072, 0.1598, 0.6372], ["O", "2i", 0.4557, 0.0677, 0.6758], ["N", "2i", 0.0094, 0.1976, 0.8437], ["N", "2i", 0.1401, 0.4287, 0.0904], ["N", "2i", 0.3331, 0.6475, 0.1235], ["Cl", "2i", 0.3651, 0.3302, 0.5282], ["F", "2i", 0.0789, 0.3763, 0.5524], ["F", "2i", 0.256, 0.5904, 0.6047]], "relaxed_in": "r²SCAN+rVV10", "starting_structure": "a measured one from the Crystallography Open Database"}, "values": {"filled_shells": {"C 2p": {"electrons_per_atom": 2.5, "centre_eV": -5.8, "lower_mark_eV": -9.7, "upper_mark_eV": -2.0}, "H 1s": {"electrons_per_atom": 0.7, "centre_eV": -5.66, "lower_mark_eV": -9.5, "upper_mark_eV": -3.1}, "O 2p": {"electrons_per_atom": 4.4, "centre_eV": -3.99, "lower_mark_eV": -7.4, "upper_mark_eV": -1.2}, "N 2p": {"electrons_per_atom": 3.2, "centre_eV": -5.0, "lower_mark_eV": -10.0, "upper_mark_eV": -1.4}, "Cl 3p": {"electrons_per_atom": 5.0, "centre_eV": -3.65, "lower_mark_eV": -7.5, "upper_mark_eV": -2.7}, "F 2p": {"electrons_per_atom": 5.0, "centre_eV": -6.77, "lower_mark_eV": -10.1, "upper_mark_eV": -4.4}}, "shares_within_0.3_eV_of_the_valence_band_top_percent": {"C 2p": 65, "O 2p": 20, "N 2p": 10, "H 1s": 3, "the rest": 1}, "shares_within_0.3_eV_of_the_conduction_band_bottom_percent": {"C 2p": 69, "N 2p": 13, "O 2p": 9, "Cl 3p": 4, "F 2p": 1, "H 1s": 1, "the rest": 4}, "shares_of_the_highest_filled_state_percent": {"C 2p": 62, "O 2p": 20, "N 2p": 14, "H 1s": 3, "the rest": 1}, "shares_of_the_lowest_empty_state_percent": {"C 2p": 70, "N 2p": 11, "O 2p": 9, "Cl 3p": 4, "F 2p": 1, "H 1s": 1, "the rest": 4}}, "ground_state": {"method": "r²SCAN+rVV10", "program": "our DFT code", "energy_above_hull_meV_per_atom": 287, "magnetic_order": "none"}, "notes_on_the_results": {"notes": ["What a shell has below the lowest energy that is counted, as in the 2s bands of N, O and F, is left out, so its count can be short. That limit may run through a band here, so the marks and centres of N 2p and F 2p may depend on it.", "The remaining notes are on the crystal's structure and ground state.", "In our tests on crystals of molecules, so narrow a gap in r²SCAN+rVV10 was typically 25 to 40% narrower than HSE06's, which may itself be too narrow."]}, "run_times": {"this_property": ["Our DFT code, r²SCAN+rVV10 single point with density of states (72 atoms, 3×3×3 k-mesh, 7×7×7 k-mesh for the density of states): 6.3 min on 16 vCPUs (Intel Xeon)."]}}